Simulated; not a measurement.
{"formula": "Hf4VIn3", "space_group": "P4/mmm", "property": "relaxed structure and formation energy", "method": {"name": "r²SCAN", "program": "dft", "known_error": "On magnetic metals in our tests, it missed measured formation enthalpies by 0.08 eV per atom and volumes by 2% on average. Its competing phases and elements may have used any of our builds. Put on one zero, their energies agreed within 0.13 meV per atom in nine of ten, but about one magnetic run in fifty ended in another state."}, "notes": ["A learned potential took the relaxation's first steps, and DFT finished it. No distortion of lower symmetry was looked for, except any that an order of spins or orbitals brings, so the crystal may be unstable against one.", "The values with spin–orbit coupling rest on a further run, with no atom moved and the spins started along c. All the others leave it out.", "The hull is built from a list of measured and predicted phases of these elements, in the same method. Most of those were relaxed by a learned potential and then loosely by DFT, which in a few left the potential's cell as it was.", "In our tests the cohesive energies of 22 transition metals missed by 0.4 eV per atom on average, and a compound carries its elements' errors in proportion.", "The states at the Fermi level are averaged over about 0.1 eV.", "A label such as Hf1 counts that element's sites, in the structure's order.", "The formation energy is relative to hcp Hf, bcc V and tetragonal In.", "Our list of phases has no other structure of this formula, so none was compared.", "r²SCAN can give a metal moments that are too large, or that the real one lacks, and can choose the wrong order."], "caution": "Some of these results are doubtful; see the notes after them.", "structure": {"cell": {"a": 3.141, "c": 16.873}, "sites": [["Hf", "2g", 0, 0, 0.1062], ["Hf", "2g", 0, 0, 0.3695], ["V", "1c", 0.5, 0.5, 0], ["In", "1d", 0.5, 0.5, 0.5], ["In", "2h", 0.5, 0.5, 0.2415]], "relaxed_in": "r²SCAN", "before_relaxation": {"source": "a calculated one from the Alexandria database", "space_group": "P4/mmm", "cell": {"a": 3.258, "c": 15.757}, "sites": [["Hf", "2g", 0, 0, 0.1], ["Hf", "2g", 0, 0, 0.3666], ["V", "1c", 0.5, 0.5, 0], ["In", "1d", 0.5, 0.5, 0.5], ["In", "2h", 0.5, 0.5, 0.2364]]}}, "values": {"formation_energy_eV_per_atom": -0.173, "energy_above_hull_meV_per_atom": 39, "cohesive_energy_eV_per_atom": 4.84, "band_gap_eV": 0.0, "states_at_fermi_level_per_eV_per_atom": 0.75, "unenhanced_sommerfeld_coefficient_mJ_per_K2_per_mol_of_atoms": 1.78, "density_g_per_cm3": 11.07, "volume_Å3_per_atom": 20.8, "magnetic_order": "antiferromagnetic", "kind_of_order_is_decided_in_this_method": true, "net_moment_μB_per_formula_unit": 0.0, "formation_energy_with_spin_orbit_eV_per_atom": -0.176, "band_gap_with_spin_orbit_eV": 0.0, "states_at_fermi_level_with_spin_orbit_per_eV_per_atom": 0.77, "dimensions_of_bonding": 3, "is_polar": false, "nearest_neighbours_Å": {"Hf–V": 2.85, "Hf–In": 3.1}, "neighbours": {"Hf1": "4 V at 2.85 Å, 5 Hf (4 at 3.14 and 1 at 3.58 Å) and 4 In at 3.18 Å", "Hf2": "8 In (4 at 3.10 and 4 at 3.13 Å) and 4 Hf at 3.14 Å [cuboctahedron]", "V": "8 Hf at 2.85 Å and 4 V at 3.14 Å [cuboctahedron]", "In1": "8 Hf at 3.13 Å and 4 In at 3.14 Å [cuboctahedron]", "In2": "8 Hf (4 at 3.10 and 4 at 3.18 Å) and 4 In at 3.14 Å [cuboctahedron]"}, "lowest_mixture_of_other_formulas": [{"formula": "Hf5In3", "space_group": "P4/mmm", "share_of_atoms": 0.5, "formation_energy_eV_per_atom": -0.231, "structure_is_from": "Alexandria"}, {"formula": "HfIn", "space_group": "P4/mmm", "share_of_atoms": 0.375, "formation_energy_eV_per_atom": -0.257, "structure_is_by_analogy": true}, {"formula": "V", "share_of_atoms": 0.125}], "energy_above_that_mixture_meV_per_atom": 39}, "notes_on_the_results": {"notes": ["Against the structure on which the magnetic orders were first compared, the lowest one's relaxation strains the crystal by up to 3.5% and shifts atoms by up to 0.07 Å."]}, "run_times": {"relaxation_and_ground_state": ["The learned potential PET-OMat, first guess at the structure, which DFT may not use (8 atoms): 10 s on 4 vCPUs (AMD EPYC).", "r²SCAN single point, 8 runs: from 11 s (8 atoms, 50 k-points, spin-polarised) to 44 s (16 atoms, 128 k-points, spin-polarised, light settings) on 4 vCPUs (AMD EPYC), summing to 3.6 min.", "r²SCAN single point, 8 runs (spin-polarised): from 18 s (16 atoms, 256 k-points) to 91 s (32 atoms, 128 k-points) on 16 vCPUs, summing to 5.2 min.", "r²SCAN relaxation, 3 runs (spin-polarised): from 18 s (8 atoms, 256 k-points, 6 steps) to 91 s (32 atoms, 72 k-points, 5 steps) on 16 vCPUs (AMD EPYC), summing to 2.9 min.", "r²SCAN single point with band energies (16 atoms, 256 k-points, bands at 100 k-points, spin-polarised): 53 s on 16 vCPUs (AMD EPYC).", "r²SCAN single point with density of states (16 atoms, 98 k-points, 784-point k-mesh for the density of states, spin-polarised): 44 s on 16 vCPUs (AMD EPYC).", "r²SCAN+SOC single point with density of states (16 atoms, 98 k-points, 784-point k-mesh for the density of states): 2.3 min on 16 vCPUs (AMD EPYC).", "Together these used 3.4 vCPU-hours."]}}